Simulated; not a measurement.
{"formula": "HfGa3", "space_group": "I4/mmm", "property": "surface energy and work function", "of": {"face": "(1 0 1)", "terminations": ["Ga, with Ga at 0.89 Å and Hf at 1.77 Å beneath it as cut", "Ga, with Hf at 0.89 Å beneath it as cut"]}, "method": {"name": "r²SCAN on a slab", "program": "dft", "known_error": "In our r²SCAN tests, work functions were 0.2 eV too low on average and up to 0.7 (37 faces of 16 crystals), and five elements' mean surface energies within 21% of measurement; compounds' are untested."}, "notes": ["The surface stress is rough: in our test on one face of a metal, it went from 0.8 to 1.9 N/m with the mesh and the thickness.", "The cut breaks 31.7 Ga–Ga (2.73 to 2.97 Å) and 21.1 Hf–Ga (2.73 to 2.97 Å) bonds per nm², for the two new faces together.", "The slab's two sides differ, so its energy and stress are their means, and any pair of numbers is in the order of the terminations.", "The slab is bare and stoichiometric. A learned potential (PET-OMat) chose its cut and starting positions, from which r²SCAN relaxed it, with its middle held. A reconstruction may have been missed, and no other thickness was tried.", "The values leave out spin–orbit coupling."], "values": {"mean_surface_energy_J_per_m2": 1.48, "work_function_eV": [4.42, 4.45], "mean_tensile_surface_stress_averaged_over_directions_N_per_m": 1.8, "outer_atoms_move_out_from_slab_middle_A": [{"Ga": -0.2}, {"Ga": -0.06}]}, "structure": {"cell": {"a": 3.858, "c": 9.023}, "sites": [["Hf", "2a", 0, 0, 0], ["Ga", "2b", 0, 0, 0.5], ["Ga", "4d", 0, 0.5, 0.25]], "relaxed_in": "r²SCAN", "starting_structure": "a measured one from the Crystallography Open Database", "slab": {"atoms": 16, "thickness_A": 14.2, "surface_cell": {"a": 3.86, "b": 5.27, "gamma": 111.5}}}, "ground_state": {"method": "r²SCAN", "program": "dft", "energy_above_hull_meV_per_atom": 0, "magnetic_order": "none"}, "notes_on_the_results": {"notes": ["Another cut of this face gives 1.32 J/m²."]}, "run_times": {"this_property": ["The learned potential PET-OMat, first guess at the structure, which DFT may not use (4 atoms): 7 s on 4 vCPUs (Intel Xeon).", "The learned potential PET-OMat, screening and relaxations of candidate slabs, 3 runs (at most 112 atoms): from 25 s (1 face) to 2.1 min (12 faces) on 16 vCPUs (AMD EPYC), summing to 3.0 min.", "r²SCAN relaxation in a fixed cell, 4 runs (cell with vacuum): from 88 s (12 atoms, 100 k-points, 5 steps) to 5.2 min (32 atoms, 35 k-points, 6 steps) on 16 vCPUs (AMD EPYC), summing to 14 min.", "r²SCAN single point, 4 runs: from 48 s (16 atoms, 196 k-points, cell with vacuum) to 1.7 min (28 atoms, 110 k-points, cell with vacuum) on 16 vCPUs (AMD EPYC), summing to 4.7 min.", "r²SCAN single point, 4 runs: from 72 s (4 atoms, 2,940 k-points) to 2.0 min (4 atoms, 3,080 k-points) on 4 vCPUs (AMD EPYC), summing to 6.2 min.", "Together these used 6.1 vCPU-hours.", "These runs were for 4 cuts of its faces together."]}}